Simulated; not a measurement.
{"formula": "Cs3In2F9", "space_group": "P-3m1", "property": "refractive index and optical absorption", "method": {"name": "r²SCAN by independent particles, moved to HSE06's gap, without excitons, local fields, phonons or spin–orbit coupling", "program": "dft", "known_error": "In our tests on 54 crystals with direct gaps over 1.2 eV, it missed the refractive index measured below the gap by 3% on average, while Abbe numbers were about a quarter too high, and absorption near the edge was often only half the measured."}, "notes": ["The onsets rest on HSE06's gap, which is too narrow in such halides, and leave out excitons, which lower a real edge and so take back part of that error. In our tests on five, that gap lay from 1.5 eV under the measured edge of absorption to 0.3 above it.", "The remaining notes are on the crystal's structure and ground state.", "The gap of a halide in r²SCAN is typically 25 to 35% too narrow, by our tests."], "values": {"refractive_index_at_long_wavelengths": 1.5, "electronic_permittivity": 2.25, "refractive_index_at_589_nm": 1.51, "birefringence_at_long_wavelengths": 0.002, "birefringence_at_589_nm": 0.003, "abbe_number": 75, "onset_of_direct_absorption_at_1_per_μm_eV": 6.38, "onset_above_band_gap_eV": 0.2, "onset_of_direct_absorption_at_10_per_μm_eV": 7.79, "direct_absorption_at_589_nm_per_μm": 0, "efficiency_of_an_ideal_solar_cell_0.5_μm_thick_by_direct_absorption_percent": 0.0}, "structure": {"cell": {"a": 6.269, "c": 8.119}, "sites": [["Cs", "1a", 0, 0, 0], ["Cs", "2d", "1/3", "2/3", 0.3736], ["In", "2d", "1/3", "2/3", 0.8499], ["F", "3e", 0.5, 0, 0], ["F", "6i", 0.1783, 0.8217, 0.7117]], "relaxed_in": "r²SCAN", "starting_structure": "a calculated one, made by putting other elements into a structure from the Materials Project or the Crystallography Open Database and relaxing it with the learned potential PET-OMat"}, "ground_state": {"method": "r²SCAN", "program": "dft", "energy_above_hull_meV_per_atom": 48, "magnetic_order": "none"}, "notes_on_the_results": {"notes": ["Every transition is moved up by 1.31 eV, which makes the least direct gap 6.18 eV, as in HSE06. That is also its band gap.", "The transition across r²SCAN's least direct gap, at Γ, is weak: its Kane energy 2|p|²/m is 0.48 eV, as a mean over polarisations (0.73 across c and 0.00 along c). That is summed over the 2 transitions within about 0.03 eV of the lowest. The first transition at that point whose mean Kane energy is 1 eV or more lies 0.34 eV higher.", "Some polarisation reaches 1 per μm at 6.27 eV, and at 6.51 eV all of them do, a spread of 0.24 eV. By axis, it is first reached at 6.27 eV across c and 6.51 eV along c.", "Up to 13 eV, the mean ε₂, smoothed by 0.1 eV, has peaks of 1.0 at 9.2 eV and 2.0 at 11.5 eV."]}, "run_times": {"this_property": ["HSE06 single point with band energies (14 atoms, 18 k-points, bands at 2 k-points): 9 s on 16 vCPUs (AMD EPYC).", "r²SCAN single point with independent-particle optics (14 atoms, 72 k-points, 112 bands, k·p interpolation between the k-points): 92 s on 4 vCPUs (Intel Xeon).", "r²SCAN single point with independent-particle optics (14 atoms, 72 k-points, 1 k-point for the optics, 32 empty bands): 21 s on 4 vCPUs (Intel Xeon).", "Together these used 9.9 vCPU-minutes."]}}